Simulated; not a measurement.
{"formula": "Li5TaO5", "space_group": "C2/m", "property": "refractive index and optical absorption", "method": {"name": "r²SCAN by independent particles, moved to HSE06's gap, without excitons, local fields, phonons or spin–orbit coupling", "program": "dft", "known_error": "In our tests on 54 crystals with direct gaps over 1.2 eV, it missed the refractive index measured below the gap by 3% on average, while Abbe numbers were about a quarter too high, and absorption near the edge was often only half the measured."}, "notes": ["The onsets share the error of HSE06's gap. In our tests on 35 oxides of early transition metals to which it gave over 4 eV, HSE06's gap was always wider than the measured one, mostly an edge of absorption, by 1.0 eV on average.", "The remaining notes are on the crystal's structure and ground state.", "In a wide-gap oxide of Ti, V, Nb, Ta, Mo or W, the gap in r²SCAN is typically 0 to 15% below the measured edge of absorption, by our tests."], "caution": "Some of these results are doubtful; see the notes after them.", "structure": {"cell": {"a": 9.709, "b": 3.993, "c": 5.794, "beta": 108.63}, "sites": [["Li", "2a", 0, 0, 0], ["Li", "4i", 0.2857, 0, 0.1534], ["Li", "4i", 0.308, 0, 0.6393], ["Ta", "2c", 0, 0, 0.5], ["O", "2d", 0, 0.5, 0.5], ["O", "4i", 0.1459, 0, 0.3265], ["O", "4i", 0.1568, 0, 0.8177]], "relaxed_in": "r²SCAN", "starting_structure": "a calculated one from the Materials Project"}, "values": {"refractive_index_at_long_wavelengths": 1.82, "electronic_permittivity": 3.32, "refractive_index_at_589_nm": 1.85, "refractive_index_at_589_nm_by_polarisation": {"along b": 1.84, "at 19° from a": 1.85, "at 37° from c": 1.87}, "birefringence_at_long_wavelengths": 0.031, "birefringence_at_589_nm": 0.032, "abbe_number": 37, "onset_of_direct_absorption_at_1_per_μm_eV": 5.65, "onset_above_band_gap_eV": 0.24, "onset_of_direct_absorption_at_10_per_μm_eV": 6.11, "direct_absorption_at_589_nm_per_μm": 0, "efficiency_of_an_ideal_solar_cell_0.5_μm_thick_by_direct_absorption_percent": 0.0}, "ground_state": {"method": "r²SCAN", "program": "dft", "energy_above_hull_meV_per_atom": 4, "magnetic_order": "none"}, "notes_on_the_results": {"notes": ["Every transition is moved up by 1.10 eV, which makes the least direct gap 5.52 eV, as in HSE06. The band gap in HSE06 is 5.40 eV, and without phonons nothing is absorbed between the two.", "The transition across r²SCAN's least direct gap, at Γ, is weak: its Kane energy 2|p|²/m is 0.04 eV, as a mean over polarisations. The first transition at that point whose mean Kane energy is 1 eV or more lies 0.45 eV higher.", "Some polarisation reaches 1 per μm at 5.57 eV, and at 5.99 eV all of them do, a spread of 0.41 eV.", "Up to 13 eV, the mean ε₂, smoothed, has a peak of 6.6 at 7.0 eV.", "Spin–orbit coupling, which is left out, narrows the least direct gap by 0.09 eV, and may move the onsets by as much.", "The remaining notes are on the crystal's structure and ground state.", "Learned potentials relaxed some other structures of this formula and put them higher, and DFT didn't calculate them, so one may still be lower."]}, "run_times": {"this_property": ["HSE06 single point with band energies (11 atoms, 50 k-points, bands at 5 k-points): 18 s on 16 vCPUs (AMD EPYC).", "r²SCAN single point with independent-particle optics, 2 runs (11 atoms, 200 k-points): 13 s (1 k-point for the optics, 23 empty bands) and 4.4 min (32 empty bands) on 4 vCPUs (AMD EPYC).", "Together these used 23 vCPU-minutes."]}}